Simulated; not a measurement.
{"formula": "MgCd2P2", "space_group": "P-3m1", "property": "spin–orbit splittings at the band edges", "method": {"name": "r²SCAN with spin–orbit coupling", "program": "dft", "known_error": "In our tests on 11 semiconductors with no atom heavier than tellurium, r²SCAN's split-off energies were typically 5% under the measured ones (in Carrier and Wei, arXiv:cond-mat/0403409), while its gaps are usually too narrow, and its spin splittings have had only one test against measurement (Sakano et al., arXiv:1205.3005)."}, "notes": ["The bands, and so the gap, were made self-consistent with spin–orbit coupling, with no atom moved.", "The crystal has an inversion, which with time reversal keeps every level twofold, so no band's spins are split.", "Coordinates of k are in the reciprocal axes of the conventional cell."], "structure": {"cell": {"a": 4.182, "c": 6.8}, "sites": [["Mg", "1a", 0, 0, 0], ["Cd", "2d", "1/3", "2/3", 0.3637], ["P", "2d", "1/3", "2/3", 0.7808]], "relaxed_in": "r²SCAN", "starting_structure": "a calculated one from the Open Quantum Materials Database"}, "values": {"r²SCAN_gap_without_the_coupling_eV": 0.73, "r²SCAN_gap_with_the_coupling_eV": 0.73, "valence_top_at": "near k = (0.06, 0.04, 0)", "conduction_bottom_at": "near k = (0.42, 0, 0.32)", "valence_spin_splitting_meV": 0, "valence_spin_splitting_coefficient_α_eV_Å": 0, "conduction_spin_splitting_meV": 0, "conduction_spin_splitting_coefficient_α_eV_Å": 0}, "ground_state": {"method": "r²SCAN", "program": "dft", "energy_above_hull_meV_per_atom": 59, "magnetic_order": "none"}, "notes_on_the_results": {"notes": ["Without the coupling, neither edge is a threefold level that lies clear of the other bands, so no split-off energy is given.", "The remaining notes are on the crystal's structure and ground state.", "At its size, the gap in r²SCAN is typically 20 to 40% too narrow, by our tests, and can be under half the real one."]}, "run_times": {"this_property": ["r²SCAN+SOC single point with band energies (5 atoms, 196 k-points, with a search for the band edges over many further k-points): 4 s on 16 vCPUs (Intel Xeon)."]}}